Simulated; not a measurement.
{"formula": "La2MnAlO6", "space_group": "P4/mmm", "property": "electric field gradients and quadrupole couplings", "method": {"name": "r²SCAN+U (U = 1.7 eV on Mn)", "program": "dft", "known_error": "In our tests on 74 crystals, none a known magnet or with a U, 83 quadrupole couplings lay typically 10% from the measured ones, but small ones can be far off, and in four salts with nearly degenerate d orbitals Fe's Mössbauer splittings were mostly 1.6 to 3 times too large."}, "notes": ["The gradients are for atoms at rest. Vzz is the tensor's principal value of largest size. A coupling is the size of eQVzz/h, for the isotope's tabulated quadrupole moment Q (Stone, IAEA, INDC(NDS)-0833, 2021). A site's number counts its element's sites in the structure's order.", "The gradients are those of the magnetic state, whose order, uneven filling of the orbitals or slight distortion can give a site a gradient or an asymmetry that the structure's symmetry forbids. Where it makes a site's atoms differ, the largest is given. An NQR line leaves out the hyperfine field of that order, which would split it.", "The remaining notes are on the crystal's structure and ground state.", "r²SCAN+U can choose the wrong magnetic order, or give one to a crystal that really has none."], "caution": "Some of these results are doubtful; see the notes after them.", "values": {"sites": {"La": {"Vzz_1e21_V_per_m2": 0.34, "asymmetry": 0.0, "isotope": "139La", "quadrupole_coupling_size_MHz": 1.7, "highest_NQR_line_MHz": 0.364}, "Mn": {"Vzz_1e21_V_per_m2": null}, "Al": {"Vzz_1e21_V_per_m2": -1.27, "asymmetry": 0.0, "Vzz_axis": "along c (towards a neighbouring O)", "isotope": "27Al", "quadrupole_coupling_size_MHz": 4.52, "highest_NQR_line_MHz": 1.36}, "O1": {"Vzz_1e21_V_per_m2": 1.5, "asymmetry": 0.46, "isotope": "17O", "quadrupole_coupling_size_MHz": 0.929, "highest_NQR_line_MHz": 0.268}, "O2": {"Vzz_1e21_V_per_m2": 5.3, "asymmetry": 0.12, "isotope": "17O", "quadrupole_coupling_size_MHz": 3.28, "highest_NQR_line_MHz": 0.981}, "O3": {"Vzz_1e21_V_per_m2": 2.16, "asymmetry": 0.0, "isotope": "17O", "quadrupole_coupling_size_MHz": 1.34, "highest_NQR_line_MHz": 0.401}}}, "structure": {"cell": {"a": 3.844, "c": 7.72}, "sites": [["La", "2g", 0, 0, 0.2537], ["Mn", "1c", 0.5, 0.5, 0], ["Al", "1d", 0.5, 0.5, 0.5], ["O", "2e", 0, 0.5, 0.5], ["O", "2f", 0, 0.5, 0], ["O", "2h", 0.5, 0.5, 0.2598]], "relaxed_in": "r²SCAN+U (U = 1.7 eV on Mn)", "starting_structure": "a calculated one from the Alexandria database"}, "ground_state": {"method": "r²SCAN+U", "program": "dft", "energy_above_hull_meV_per_atom": 46, "magnetic_order": "antiferromagnetic", "kind_of_order_is_decided_in_this_method": false}, "notes_on_the_results": {"notes": ["In 10²¹ V/m², Vzz comes out as −0.41 (asymmetry 0.00) at Mn. That isn't given as a value, since it changes much with the k-points.", "By Löwdin's projections, Al's p orbital along the axis of Vzz holds 0.47 electrons, and the two across it 0.46 each on average. These counts move charge from anions to cations, so they compare only between sites with like neighbours, and to about 0.03 electron. In our tests an imbalance of under 0.2 electron followed the gradient poorly.", "At La, O1, O2 and O3, a coarser mesh of k-points may change the gradient by up to a quarter, or by 0.04 × 10²¹ V/m² where it is small.", "The remaining notes are on the crystal's structure and ground state.", "The magnetic order is undecided, since the lowest states are too close to rank with confidence.", "The Mn ions lie on a symmetry axis and, by a rough count from the net moment, may have their d level partly filled, and no run started from a Jahn–Teller distortion that alternates from ion to ion. So r²SCAN+U could have missed a gap that needs such a distortion, or an order of the orbitals or charges.", "The electrons with a U may settle in several states, and this is the lowest that a search found in this cell.", "The crystal comes out as a metal with its U, which suits insulators: a U favours moments, and an order of charges or orbitals that would open a gap can be missed."]}, "run_times": {"this_property": ["r²SCAN+U single point with electric field gradients, 2 runs (20 atoms, spin-polarised): 19 s (392 k-points) and 29 s (864 k-points) on 16 vCPUs (AMD EPYC).", "r²SCAN+U single point (20 atoms, 392 k-points, spin-polarised): 24 s on 16 vCPUs (AMD EPYC).", "Together these used 19 vCPU-minutes."]}}